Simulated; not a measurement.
{"formula": "Al2PuCmO6", "space_group": "Cm", "property": "magnetic ground state among collinear orders", "method": {"name": "r²SCAN+U (U = 1 eV on Pu)", "program": "dft", "known_error": "Our tests don't give its error for the magnetic order of a compound of Np or Pu, and it can choose the wrong order, or give one to a crystal that really has none."}, "notes": ["The moments are spins alone, and a site's is that within a sphere whose radius is about 0.4 of its atom's shortest bond.", "The values with spin–orbit coupling rest on a further run, with no atom moved and the spins started along c. All the others leave it out. A small change in an actinide's spin doesn't show that the coupling matters little.", "Nearly all the compounds of Cm from which the hull is built are copies of like elements' compounds, so a missing competing phase is likelier than usual.", "The moments on plutonium are the spins alone, without the orbital moment, which opposes the spin and is usually as large or larger. The real moments on plutonium, and their order, may be quite different, or they may vanish. With five 5f electrons plutonium's real moment is about 1 μB at most, and with six it is zero, so a larger spin here doesn't mean a larger real moment."], "caution": "Some of these results are doubtful; see the notes after them.", "values": {"magnetic_order": "ferrimagnetic", "kind_of_order_is_decided_in_this_method": true, "net_moment_μB_per_formula_unit": 2.0, "magnetisation_T": 0.22, "site_moments_μB": {"Pu": -4.47, "Cm": 6.45}, "with_spin_orbit": {"sizes_of_spin_moments_μB": {"Pu": 4.31, "Cm": 6.27}, "net_spin_moment_μB_per_formula_unit": 1.98}, "without_it_on_the_same_k_points": {"sizes_of_spin_moments_μB": {"Pu": 4.47, "Cm": 6.45}, "net_spin_moment_μB_per_formula_unit": 2.0}, "list_of_orders": [{"order": "the ground state's order (spins opposed in all of the Cm–Pu pairs at 3.70 Å, all at 3.73 Å, none of the Pu–Pu pairs at 5.28 Å, none of the Cm–Cm pairs at 5.28 Å and none of the Pu–Pu pairs at 5.33 Å)", "energy_meV_per_magnetic_atom": -10.6}, {"order": "spins opposed in all of the Cm–Pu pairs at 3.70 Å, none at 3.73 Å, all of the Pu–Pu pairs at 5.28 Å, all of the Cm–Cm pairs at 5.28 Å and half of the Pu–Pu pairs at 5.33 Å", "energy_meV_per_magnetic_atom": -7.2}, {"order": "spins opposed in none of the Cm–Pu pairs at 3.70 Å, all at 3.73 Å, all of the Pu–Pu pairs at 5.28 Å, all of the Cm–Cm pairs at 5.28 Å and half of the Pu–Pu pairs at 5.33 Å", "energy_meV_per_magnetic_atom": -6.6}, {"order": "parallel spins", "energy_meV_per_magnetic_atom": 0}]}, "structure": {"cell": {"a": 7.472, "b": 7.466, "c": 5.308, "beta": 134.4}, "sites": [["Al", "4b", 0, 0.25, 0], ["Pu", "2a", 0.0022, 0, 0.5012], ["Cm", "2a", 0.4959, 0, 0.498], ["O", "2a", 0.5538, 0, 0.0279], ["O", "2a", 0.9419, 0, 0.9649], ["O", "4b", 0.2522, 0.2092, 1.004], ["O", "4b", 0.2512, 0.2321, 0.5001]], "relaxed_in": "r²SCAN+U (U = 1 eV on Pu)", "starting_structure": "a guess, made by putting other elements into another crystal's structure, with its cell estimated from like compounds, by learned potentials and a fit to DFT's volumes"}, "ground_state": {"method": "r²SCAN+U", "program": "dft", "energy_above_hull_meV_per_atom": 5}, "notes_on_the_results": {"notes": ["By their coarse meshes of k-points, the list's energies can be several meV off.", "Spins are opposed in all of the Cm–Pu pairs at 3.70 Å and in all at 3.73 Å. The pairs that O bridges at over 140° are Cm–O–Cm at 5.28 to 5.34 Å (167 to 177°), all parallel; and Pu–O–Pu at 5.28 to 5.34 Å (166 to 176°), all parallel.", "This is the lowest state found from 12 collinear starts. The list's distances and energies, per Pu or Cm atom, are from rougher runs with fewer k-points, on the structure relaxed from parallel spins. With the two compared states relaxed and with the full k-points, this state lies 10.7 meV per Pu or Cm atom below parallel spins. The list leaves out further states, from −4.2 up.", "The electrons with a U may settle in several states, and this is the lowest that a search found in this cell."]}}